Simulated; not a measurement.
{"formula": "BaY2Te4", "space_group": "Pnma", "property": "point defect", "of": {"defect": "Te vacancy", "site": ["Te", "4c", 0.3723, 0.25, 0.5292]}, "method": {"name": "r²SCAN+rVV10 supercell at one k-point, searched from several starting structures in PBEsol, corrected for its size, and set against HSE06's band edges", "program": "VASP 6.6.1, with our DFT code for the band edges and the permittivity, and pydefect 0.10.1 for the correction", "known_error": "Seven anion vacancies' levels were 0.6 eV from measured ones on average; formation energies were 0.5 eV off for Schottky and Frenkel pairs, nearly all in halides, and a like calculation of neutral oxygen vacancies was 0.8 eV off."}, "notes": ["The remaining notes are on the crystal's structure and ground state.", "Without spin–orbit coupling, a narrow gap in r²SCAN+rVV10 of a compound of Sb, Te, Hg or Tl can be too wide as well as too narrow.", "With spin–orbit coupling a gap in r²SCAN+rVV10 is usually too narrow, so it needn't be nearer the real one than the gap without."], "caution": "Some of these results are doubtful; see the notes after them.", "structure": {"cell": {"a": 13.708, "b": 4.458, "c": 16.193}, "sites": [["Ba", "4c", 0.2385, 0.25, 0.1695], ["Y", "4c", 0.059, 0.25, 0.3906], ["Y", "4c", 0.0815, 0.25, 0.9036], ["Te", "4c", 0.0914, 0.25, 0.5765], ["Te", "4c", 0.2956, 0.25, 0.8387], ["Te", "4c", 0.3723, 0.25, 0.5292], ["Te", "4c", 0.4726, 0.25, 0.284]], "relaxed_in": "r²SCAN+rVV10", "starting_structure": "a measured one from the Crystallography Open Database"}, "values": {"host_band_gap_eV": 1.41, "stable_charges": [2, 1, 0], "further_charges_may_be_stable": true, "transition_levels": [{"charges": "+2/+1", "above_valence_band_eV": 1.3, "below_conduction_band_eV": 0.11, "kind": "shallow donor"}, {"charges": "+1/0", "above_valence_band_eV": 1.38, "below_conduction_band_eV": 0.03, "kind": "shallow donor"}], "formation_energy_with_fermi_level_at_valence_band_top_eV": {"+2": -0.64, "+1": 0.66, "0": 2.04}, "formation_energy_with_fermi_level_in_mid_gap_eV": 0.77, "growth_for_these_energies": {"favours_the_defect": "most", "chemical_potentials_from_elements_at_0_K_eV": {"Te": -2.34}, "in_equilibrium_with": ["solid BaTe from the Materials Project", "solid Y₅Te₆ from Alexandria"]}, "opposite_growth": {"chemical_potentials_from_elements_at_0_K_eV": {"Te": -0.01}, "in_equilibrium_with": ["solid BaTe₃ from the Materials Project", "solid YTe₃ from the Materials Project"], "adds_to_formation_energy_eV": 2.33}}, "ground_state": {"method": "r²SCAN+rVV10", "program": "our DFT code", "energy_above_hull_meV_per_atom": 0, "magnetic_order": "none"}, "notes_on_the_results": {"notes": ["Charges from +2 to 0 were calculated, in a supercell of 84 atoms whose images lie 13.4 Å apart. There, at one mean-value k-point, away from Γ, VASP relaxed seven defect structures with PBEsol, and then, with r²SCAN+rVV10, the best at each charge that the defect held. A relaxation stops, often at its first step in the second functional, once it is predicted to gain under 4 meV more in the first or 8 meV in the second, and that gain is counted. One that runs out of steps may have up to 50 meV left. The size correction (after Kumagai and Oba) uses a static permittivity of 14.2 to 15.8 by axis. Of three sites it is on the one that is lowest at a charge of +2, by 0.10 and 0.28 eV in PBEsol. Its other charges were started only there, and on another site its levels may differ. Of the four sites that Te has, only three were calculated.", "Aligned by the mean electrostatic potential, HSE06's valence-band top lies 0.22 eV below r²SCAN+rVV10's, and its conduction-band bottom 0.11 eV above r²SCAN+rVV10's, whose gap is 1.08 eV with the supercell's settings. These values leave out spin–orbit coupling, which narrows the ground state's gap by 0.20 eV. Unless it is said below, a deep level stays put while those edges move, so its depth changes by that edge's shift.", "The level (+2/+1) is shallow: no deeper state of its electron was found by a search that began in PBEsol, and a hydrogen-like model with a calculated band mass of 0.44 free-electron masses binds it by roughly 0.11 eV. The level (+1/0) is shallow: no deeper state of its electron was found by a search that began in PBEsol, and a hydrogen-like model with a calculated band mass of 0.44 free-electron masses binds it by roughly 0.027 eV.", "At a charge of +2, its 3 nearest Y (at first 3.08 Å away) move about 0.35 Å outwards, and its 2 nearest Ba (at first 3.53 Å away) move about 0.15 Å outwards.", "No run was made at a negative charge, since the search stops where PBEsol shows no level of the defect's own for more electrons, so such a state isn't ruled out.", "With the Fermi level less than 0.32 eV above the valence-band top its energy is below zero, so it would form until it had pushed the Fermi level back.", "The remaining notes are on the crystal's structure and ground state.", "The ground state's band edges weren't searched for again with spin–orbit coupling, so its gap with that may be too wide."]}, "run_times": {"this_property": ["Our DFT code, r²SCAN single point (28 atoms, 12 k-points): 37 s on 4 vCPUs (AMD EPYC).", "Our DFT code, r²SCAN single point (28 atoms, 60 k-points): 29 s on 16 vCPUs (AMD EPYC).", "Our DFT code, r²SCAN single point with band energies, 2 runs (28 atoms, 12 k-points): 16 s (bands at 7 k-points) and 62 s (bands at 76 k-points) on 16 vCPUs (AMD EPYC).", "Our DFT code, HSE06 single point with band energies (28 atoms, 6 k-points, bands at 2 k-points): 6.2 min on 32 vCPUs (Intel Xeon).", "Our DFT code, r²SCAN single point with band energies (28 atoms, 24 k-points, bands at 4 k-points): 62 s on 4 vCPUs (Intel Xeon Platinum 8259CL).", "Our DFT code, r²SCAN DFPT Γ-point phonons, permittivity and Born charges with their ground state (28 atoms, 24 k-points, further k-points of its own for the field's response): 13 s on one H100 GPU.", "pydefect, finite-size charge corrections, 6 runs: 2 to 3 s each on 4 vCPUs, summing to 13 s.", "Its runs, timed or not, include those on the perfect crystal, and any on an element, but not those behind its hull of competing phases."]}}